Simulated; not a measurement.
{"formula": "Sr2YNbO6", "space_group": "C2/m", "property": "electric field gradients and quadrupole couplings", "method": {"name": "r²SCAN", "program": "dft", "known_error": "In our tests on 74 crystals, 83 quadrupole couplings of various elements lay typically 10% from the measured ones, and within 25% four times in five, though small ones can be far off."}, "notes": ["The gradients are for atoms at rest. Vzz is the tensor's principal value of largest size. A coupling is the size of eQVzz/h, for the isotope's tabulated quadrupole moment Q (Stone, IAEA, INDC(NDS)-0833, 2021). A site's number counts its element's sites in the structure's order.", "The remaining notes are on the crystal's structure and ground state.", "In a wide-gap oxide of Ti, V, Nb, Ta, Mo or W, the gap in r²SCAN is typically 0 to 15% below the measured edge of absorption, by our tests."], "caution": "Some of these results are doubtful; see the notes after them.", "values": {"sites": {"Sr": {"Vzz_1e21_V_per_m2": -5.17, "asymmetry": 0.56, "isotope": "87Sr", "quadrupole_coupling_size_MHz": 38.1, "highest_NQR_line_MHz": 6.19}, "Y": {"Vzz_1e21_V_per_m2": -3.05, "asymmetry": 0.25}, "Nb": {"Vzz_1e21_V_per_m2": -1.45, "asymmetry": 0.82, "Vzz_axis": "at 50° to its shortest bond (to O)", "isotope": "93Nb", "quadrupole_coupling_size_MHz": 11.2, "highest_NQR_line_MHz": 1.77}, "O1": {"Vzz_1e21_V_per_m2": 1.3, "asymmetry": 0.61, "isotope": "17O", "quadrupole_coupling_size_MHz": 0.805, "highest_NQR_line_MHz": 0.227}, "O2": {"Vzz_1e21_V_per_m2": -1.0, "asymmetry": 0.89, "isotope": "17O", "quadrupole_coupling_size_MHz": 0.622, "highest_NQR_line_MHz": 0.168}}}, "structure": {"cell": {"a": 10.048, "b": 5.847, "c": 5.879, "beta": 125.05}, "sites": [["Sr", "4i", 0.2481, 0, 0.7348], ["Y", "2a", 0, 0, 0], ["Nb", "2d", 0, 0.5, 0.5], ["O", "4i", 0.2665, 0, 0.1773], ["O", "8j", 0.0499, 0.2616, 0.3163]], "relaxed_in": "r²SCAN", "starting_structure": "a calculated one from the Alexandria database"}, "ground_state": {"method": "r²SCAN", "program": "dft", "energy_above_hull_meV_per_atom": 8, "magnetic_order": "none"}, "notes_on_the_results": {"notes": ["By Löwdin's projections, Nb's d orbitals hold 3.04 electrons, and dxy + dx²−y² − (dxz + dyz)/2 − dz² is 0.00, with z along the axis of Vzz. These counts move charge from anions to cations, so they compare only between sites with like neighbours, and to about 0.03 electron. A positive imbalance makes Vzz more positive, but uneven p orbitals, which aren't counted, often outweigh it.", "Where the asymmetry is near 1, Vzz's sign and axis say little.", "The remaining notes are on the crystal's structure and ground state.", "The crystal lies 8 meV per atom above another structure of this formula, a measured one (COD 2100265) in space group P2_1/c."]}, "run_times": {"this_property": ["r²SCAN single point with electric field gradients (10 atoms, 300 k-points): 11 s on 4 vCPUs (AMD EPYC).", "r²SCAN single point (10 atoms, 300 k-points): 18 s on 4 vCPUs (AMD EPYC).", "Together these used 1.9 vCPU-minutes."]}}